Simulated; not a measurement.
{"formula": "MgHg2Te3", "space_group": "Cc", "property": "Raman spectrum", "method": {"name": "harmonic modes at Γ, from force constants by displacements in r²SCAN+rVV10, and Born charges and Raman tensors by perturbation theory in r²SCAN, with Placzek's formula for a powder's areas at 532 nm and 300 K, off resonance", "program": "The DFT code, with our own scripts for the modes, their symmetries and their areas", "known_error": "In our tests on 40 insulators, half of 110 measured Raman lines were met within 1.4%, and nine in ten within 7%."}, "notes": ["Strongest means of largest area. Widths aren't calculated, and a narrow line may stand taller.", "Only a few kinds of bond are examined in naming a mode's motion, so it may also stretch others.", "Polar modes are given at their transverse frequencies, with only the Raman area that is scattered within about 15 cm⁻¹ of those. Their longitudinal and oblique waves scatter at other frequencies, and are left out of the lines, the total and the shares.", "Stability away from Γ wasn't calculated.", "The values leave out spin–orbit coupling.", "The remaining notes are on the crystal's structure and ground state.", "The ground state's two gaps alone don't show whether spin–orbit coupling has inverted the bands.", "Without spin–orbit coupling, a narrow gap in r²SCAN+rVV10 of a compound of Sb, Te, Hg or Tl can be too wide as well as too narrow.", "With spin–orbit coupling a gap in r²SCAN+rVV10 is usually too narrow, unless the bands are inverted, so it needn't be nearer the real one than the gap without."], "caution": "Some of these results are doubtful; see the notes after them.", "structure": {"cell": {"a": 7.952, "b": 13.764, "c": 7.976, "beta": 109.63}, "sites": [["Mg", "4a", 0, 0.0832, 0], ["Hg", "4a", 0.0017, 0.4171, 1.0021], ["Hg", "4a", 0.0029, 0.2491, 0.504], ["Te", "4a", 0.3723, 0.0841, 0.1258], ["Te", "4a", 0.3799, 0.252, 0.6274], ["Te", "4a", 0.3798, 0.4196, 0.1303]], "relaxed_in": "r²SCAN+rVV10", "starting_structure": "a calculated one from the Open Quantum Materials Database"}, "values": {"lines_allowed_by_symmetry": 33, "strongest_line_cm-1": null, "strongest_line_percent_of_area": null, "strongest_line_efficiency_1e-9_per_cm_per_sr": null, "total_efficiency_1e-9_per_cm_per_sr": null, "lines": [{"frequency_cm-1": 17, "symmetry": "A″", "area_percent_of_strongest": null, "kinetic_energy_and_motion": "Hg 72%, Te 28%"}, {"frequency_cm-1": 19, "symmetry": "A′", "area_percent_of_strongest": null, "kinetic_energy_and_motion": "Hg 69%, Te 30%"}, {"frequency_cm-1": 21, "symmetry": "A′", "area_percent_of_strongest": null, "kinetic_energy_and_motion": "Hg 74%, Te 25%"}, {"frequency_cm-1": 24, "symmetry": "A″", "area_percent_of_strongest": null, "kinetic_energy_and_motion": "Hg 77%, Te 23%"}, {"frequency_cm-1": 29, "symmetry": "A″", "area_percent_of_strongest": null, "kinetic_energy_and_motion": "Hg 67%, Te 30%"}, {"frequency_cm-1": 32, "symmetry": "A′", "area_percent_of_strongest": null, "kinetic_energy_and_motion": "Hg 62%, Te 33%"}, {"frequency_cm-1": 36, "symmetry": "A′", "area_percent_of_strongest": null, "kinetic_energy_and_motion": "Hg 60%, Te 34%"}, {"frequency_cm-1": 39, "symmetry": "A″", "area_percent_of_strongest": null, "kinetic_energy_and_motion": "Hg 57%, Te 37%"}, {"frequency_cm-1": 43, "symmetry": "A″", "area_percent_of_strongest": null, "kinetic_energy_and_motion": "Hg 48%, Te 44%"}, {"frequency_cm-1": 49, "symmetry": "A′", "area_percent_of_strongest": null, "kinetic_energy_and_motion": "Te 60%, Hg 28%"}, {"frequency_cm-1": 88, "symmetry": "A″", "area_percent_of_strongest": null, "kinetic_energy_and_motion": "Hg 64%, Te 33%"}, {"frequency_cm-1": 95, "symmetry": "A′", "area_percent_of_strongest": null, "kinetic_energy_and_motion": "Hg 58%, Te 39%; stretches Hg–Te"}, {"frequency_cm-1": 97, "symmetry": "A″", "area_percent_of_strongest": null, "kinetic_energy_and_motion": "Hg 49%, Te 47%; stretches Hg–Te"}, {"frequency_cm-1": 101, "symmetry": "A′", "area_percent_of_strongest": null, "kinetic_energy_and_motion": "Te 52%, Hg 44%; stretches Hg–Te"}, {"frequency_cm-1": 107, "symmetry": "A″", "area_percent_of_strongest": null, "kinetic_energy_and_motion": "Te 69%, Hg 27%; stretches Hg–Te"}, {"frequency_cm-1": 118, "symmetry": "A′", "area_percent_of_strongest": null, "kinetic_energy_and_motion": "Te 75%, Hg 25%; stretches Hg–Te"}, {"frequency_cm-1": 118, "symmetry": "A″", "area_percent_of_strongest": null, "kinetic_energy_and_motion": "Te 85%; stretches Hg–Te"}, {"frequency_cm-1": 120, "symmetry": "A′", "area_percent_of_strongest": null, "kinetic_energy_and_motion": "Te 88%; stretches Hg–Te"}, {"frequency_cm-1": 122, "symmetry": "A′", "area_percent_of_strongest": null, "kinetic_energy_and_motion": "Te 89%; stretches Hg–Te"}, {"frequency_cm-1": 123, "symmetry": "A″", "area_percent_of_strongest": null, "kinetic_energy_and_motion": "Te 89%; stretches Hg–Te"}, {"frequency_cm-1": 125, "symmetry": "A″", "area_percent_of_strongest": null, "kinetic_energy_and_motion": "Te 82%, Hg 18%; stretches Hg–Te"}, {"frequency_cm-1": 125, "symmetry": "A′", "area_percent_of_strongest": null, "kinetic_energy_and_motion": "Te 80%, Hg 20%; stretches Hg–Te"}, {"frequency_cm-1": 132, "symmetry": "A′", "area_percent_of_strongest": null, "kinetic_energy_and_motion": "Te 80%, Hg 19%; stretches Hg–Te"}, {"frequency_cm-1": 133, "symmetry": "A″", "area_percent_of_strongest": null, "kinetic_energy_and_motion": "Te 86%; stretches Hg–Te"}, {"frequency_cm-1": 136, "symmetry": "A′", "area_percent_of_strongest": null, "kinetic_energy_and_motion": "Te 80%, Hg 20%; stretches Hg–Te"}, {"frequency_cm-1": 137, "symmetry": "A″", "area_percent_of_strongest": null, "kinetic_energy_and_motion": "Te 81%, Hg 19%; stretches Hg–Te"}, {"frequency_cm-1": 137, "symmetry": "A″", "area_percent_of_strongest": null, "kinetic_energy_and_motion": "Te 85%; stretches Hg–Te"}, {"frequency_cm-1": 244, "symmetry": "A′", "area_percent_of_strongest": null, "kinetic_energy_and_motion": "Mg 86%; stretches Mg–Te"}, {"frequency_cm-1": 244, "symmetry": "A″", "area_percent_of_strongest": null, "kinetic_energy_and_motion": "Mg 87%; stretches Mg–Te"}, {"frequency_cm-1": 244, "symmetry": "A′", "area_percent_of_strongest": null, "kinetic_energy_and_motion": "Mg 88%; stretches Mg–Te"}, {"frequency_cm-1": 248, "symmetry": "A″", "area_percent_of_strongest": null, "kinetic_energy_and_motion": "Mg 87%; stretches Mg–Te"}, {"frequency_cm-1": 253, "symmetry": "A′", "area_percent_of_strongest": null, "kinetic_energy_and_motion": "Mg 86%; stretches Mg–Te"}, {"frequency_cm-1": 259, "symmetry": "A″", "area_percent_of_strongest": null, "kinetic_energy_and_motion": "Mg 92%; stretches Mg–Te"}], "optical_modes_by_where_symmetry_allows_them": {"Raman and infrared": "16A′ + 17A″"}, "mean_electronic_permittivity": 9.27}, "ground_state": {"method": "r²SCAN+rVV10", "program": "dft", "energy_above_hull_meV_per_atom": 13, "magnetic_order": "none"}, "notes_on_the_results": {"notes": ["In r²SCAN+rVV10 the least direct gap is only 0.67 eV, under our limit of 0.7 eV, below which a response of third order depends strongly on the gap, and may not be converged. So the lines' areas are unsettled, and nothing that rests on them counts as a value.", "Its lines under 50 cm⁻¹ aren't counted among the strongest, in the shares or in the efficiencies. They lie close to the laser's own line, and their areas go nearly as the inverse square of an unsure frequency. As calculated, and in percent of the strongest line above 50 cm⁻¹, those areas are 2 at 17, 10 at 19, 74 at 21, 17 at 24, 71 at 29, 293 at 32, 534 at 36, 7 at 39, 237 at 43 and 218 at 49 cm⁻¹.", "By the unsettled areas, the line of largest area above 50 cm⁻¹, at 95 cm⁻¹ and of symmetry A′, has an efficiency of 925 × 10⁻⁹ per cm and steradian, and 29% of the area of all the transverse lines above 50 cm⁻¹. Together, they have 3195 × 10⁻⁹ per cm and steradian.", "In the vibration at 95 cm⁻¹, with the largest move of an atom taken as 0.1 Å, the first-order changes of length include +0.01 to +0.02 Å for Mg–Te (2.78 to 2.79 Å long) and −0.10 to +0.10 Å for Hg–Te (2.82 to 2.83 Å long).", "For the three strongest lines above 50 cm⁻¹ by the unsettled areas, the sites with at least 15% of the kinetic energy are: Hg1 (34%), Te1 (29%) and Hg2 (24%) in the A′ line at 95 cm⁻¹; Hg2 (38%), Te3 (29%) and Hg1 (26%) in the A″ line at 88 cm⁻¹; Te2 (41%), Hg2 (25%) and Hg1 (19%) in the A′ line at 101 cm⁻¹. An element's sites are numbered in the structure's order.", "With a least direct gap of only 0.67 eV in r²SCAN+rVV10, the Raman strengths are rough, and in our test a gap of 1.2 eV gave ZnO the wrong strongest line. They grow fast as a gap narrows, so any error in the gap shows in them, and a laser of 2.33 eV that is near the real gap, or above it, gives other strengths, by resonance.", "The lowest frequency is too near zero to tell whether the crystal would distort, since for such a vibration a real one under 20 cm⁻¹ can't be told from an imaginary one."]}, "run_times": {"this_property": ["r²SCAN+rVV10 finite-difference Γ-point phonons with their ground state (12 atoms, 96 k-points): 18 s on one H100 GPU.", "r²SCAN DFPT permittivity and Born charges with their ground state (12 atoms, 96 k-points, further k-points of its own for the field's response): 11 min on 4 vCPUs (Intel Xeon 6975P-C).", "r²SCAN DFPT Raman tensors and χ⁽²⁾ with their ground state (12 atoms, 3×3×3 k-mesh, 180-point k-mesh for the density and further k-points of its own for the field's response): 50 min on 16 vCPUs (AMD EPYC).", "Together these used 14 vCPU-hours and 18 s of an H100."]}}